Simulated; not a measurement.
{"formula": "Cs3TlSe3", "space_group": "C2/m", "property": "effective masses", "method": {"name": "r²SCAN+rVV10 without spin–orbit coupling or phonons, as the bare bands' conductivity masses, averaged over each edge's carriers at 300 K", "program": "The DFT code and BoltzTraP2 26.3.1", "known_error": "We have no test on bands as narrow as its holes', whose masses depend strongly on the functional, and whose real carriers often hop as small polarons, while in our tests the electrons' masses of 12 semiconductors were 8% off HSE06's."}, "notes": ["A carrier's mass is the harmonic mean over directions.", "The distance to the next band is the least at one k-point, among the states within 0.1 eV of the edge.", "Spin–orbit coupling on its heavy atoms can change the masses markedly.", "Coordinates of k are in the reciprocal axes of the conventional cell.", "The remaining notes are on the crystal's structure and ground state.", "The gap in r²SCAN+rVV10 is typically 20 to 30% too narrow, by our tests."], "structure": {"cell": {"a": 9.723, "b": 14.216, "c": 8.593, "beta": 102.34}, "sites": [["Cs", "4g", 0, 0.1699, 0], ["Cs", "4h", 0, 0.2453, 0.5], ["Cs", "4i", 0.3903, 0, 0.1509], ["Tl", "4i", 0.1757, 0, 0.6564], ["Se", "4i", 0.1052, 0, 0.3315], ["Se", "8j", 0.2009, 0.3476, 0.2142]], "relaxed_in": "r²SCAN+rVV10", "starting_structure": "a calculated one from the Open Quantum Materials Database"}, "values": {"electron_mass_mₑ": 0.39, "electron_masses_by_direction_mₑ": {"at 21° from the normal to the ab plane": 0.3, "along b": 0.33, "at 15° from [10−1]": 0.76}, "electron_density_of_states_mass_mₑ": 0.4, "effective_density_of_conduction_states_at_300_K_per_cm3": 6.3e+18, "conduction_bottom_at": "Γ", "distance_to_the_next_conduction_band_eV": 0.36, "hole_mass_mₑ": 3.5, "hole_masses_by_direction_mₑ": {"at 3° from [101]": 1.8, "along b": 6.3, "at 10° from [10−1]": 6.5}, "hole_density_of_states_mass_mₑ": 7.6, "effective_density_of_valence_states_at_300_K_per_cm3": 5.2e+20, "valence_top_at": "zone-boundary point k = (0.5, 0.5, −0.5)", "distance_to_the_next_valence_band_eV": 0.0}, "ground_state": {"method": "r²SCAN+rVV10", "program": "dft", "energy_above_hull_meV_per_atom": 6, "magnetic_order": "none"}, "notes_on_the_results": {"notes": ["The remaining notes are on the crystal's structure and ground state.", "The crystal lies 6 meV per atom above another structure of this formula, one built by analogy with a form of Cs₃GaSe₃, in space group P2_1/c."]}, "run_times": {"this_property": ["r²SCAN+rVV10 single point with band energies, 6 runs (14 atoms, 16 k-points): from 18 s (bands at 224 k-points) to 76 s (bands at 320 k-points) on 16 vCPUs, summing to 3.7 min.", "r²SCAN+rVV10 single point with band energies (14 atoms, 16 k-points, bands at 1 k-point): 14 s on 4 vCPUs (Intel Xeon).", "BoltzTraP2, band interpolation and Boltzmann transport (14 atoms, 11 bands, 541 irreducible k-points): 13 s on 4 vCPUs (AMD EPYC).", "Together these used 61 vCPU-minutes."]}}